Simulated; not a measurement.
{"material": "amorphous SiO₂/largely crystalline HfO₂ with an oxide layer of 75% Nb and 25% Te", "family": "dipole layers between amorphous silica and largely crystalline hafnia", "design": {"dopant": "Te", "codopant": "Nb", "share": 75}, "added_cations_1e14_per_cm2": {"Nb": 5.44, "Te": 1.81}, "method": "Learned potentials made this structure. NEP89 quenched the two films, and PET-MAD relaxed them, and then, with every mass set to 25 u, melted the middle of the stack at 5000 K, held it at 3200 K for 4.5 ps, cooled it to 1400 K in 9 ps and then to 100 K, and relaxed it. r²SCAN at 500 eV (PAW, Γ point, dipole correction) then relaxed it for up to 12 steps, towards 0.12 eV/Å. Atoms tagged 0 stayed where the potentials put them, and those tagged 2 moved as one body. The undoped stacks' and crystalline oxides' values were calculated beforehand in the DFT code, with the same PAW files. A threshold shift is the vacuum step of a blank, which is the same stack with a layer of HfO₂, less this stack's.", "check_against_measurements": "This method missed its check: for six elements, differences between mean shifts were 0.32 V off, where 0.25 was allowed and predicting no change gives 0.44. That supports a large change's direction, and not its size. The other quantities are unchecked. No measured shift was compared for Nb. No measured shift was compared for Te.", "limits": "There is no silicon channel, gate metal or fixed charge, and the layer was put at the interface by hand. The potentials have no explicit long-range electrostatics. PET-MAD's energies favour large dipoles more than r²SCAN's do, so it probably exaggerates differences between layers. The slab's free faces can set its gap. The melt's height is fixed by an assumed volume for each oxide, which the added thickness mostly repeats.", "note": "This is one small glass. Its step scatters from glass to glass by 0.6 to 1.2 V, depending on the layer, so only the mean of many is a prediction. A state's shares are as the DFT code divides it among the atoms, and another division would give other shares.", "zero_of_the_shifts": "The blank only adds HfO₂ to HfO₂, which should shift nothing, yet its vacuum step lies 0.26 ± 0.05 V from that of the stack with no layer, for an unknown cause. So the zero of these shifts is unsure by about that much, and those from the blank were mostly more negative than the measured ones.", "threshold_shift_of_all_cells_V": {"mean": -0.487, "standard_error": 0.064, "cells": 126, "mean_from_the_stack_with_no_layer": -0.21}, "r2SCAN": {"vacuum_step_hafnia_less_silica_eV": -1.252, "slab_gap_eV": 3.503, "highest_filled_state_shares": {"O": 0.95, "Si": 0.0, "Hf": 0.04, "Nb": 0.01, "Te": 0.0}, "lowest_empty_state_shares": {"O": 0.37, "Si": 0.0, "Hf": 0.04, "Nb": 0.37, "Te": 0.21}, "threshold_shift_V": -0.373, "largest_force_left_eV_per_angstrom": 0.205, "dopants": {"Nb": {"effective_coordination_number": 4.56, "oxygen_bond_angstrom": 1.922, "share_of_its_oxygens_on_Si": 0.1, "share_of_its_oxygens_on_Hf": 0.76}, "Te": {"effective_coordination_number": 3.68, "oxygen_bond_angstrom": 1.949, "share_of_its_oxygens_on_Si": 0.25, "share_of_its_oxygens_on_Hf": 0.38}}, "Si_O_Si_bridges": 45, "oxygens_on_one_Si": 6, "O_O_bonds": 0}, "structure_from_the_learned_potentials": {"cell_angstrom": [10.5, 10.5, 30.0], "elements": "O Si O O O O O O O O O O O Si Si Si O O Si Si O O O O Si Si O Si Si O Si O Si O O O O Si O Si Si O O O Si O O O O O Si O O O O O O O Si O Si O Si O O Si Si Si Si O O O O Hf O O O Hf O O O Hf O O Hf O O Hf Hf O O Hf O O O O Hf O O O O Hf Hf O Hf O Hf Hf O Hf O O O Hf O O Hf O O Hf O O O Hf Hf O Hf O O O O Hf Hf O O Hf O O O O O Hf O O Nb O O O O O Nb O O O O O Te Nb O O O O O O Te O Nb O O Nb Nb", "tags": "100110001110111100110010000011100110110001111101011010011110000111001100121121222111221122211111122121222221211212221121221121112212211221112221111111111111111111111111111", "positions_angstrom": [[7.743, 8.928, 12.068], [8.002, 7.991, 6.146], [7.133, 3.147, 7.517], [7.805, 6.61, 9.659], [10.251, 3.675, 10.255], [8.863, 3.274, 5.609], [6.727, 7.056, 5.759], [1.797, 2.548, 8.596], [0.024, 7.989, 11.997], [3.539, 4.518, 13.019], [2.577, 8.595, 12.651], [3.029, 1.208, 6.682], [9.656, 10.468, 12.095], [6.544, 10.034, 11.851], [9.586, 3.74, 11.758], [1.536, 7.394, 12.204], [7.755, 9.486, 5.484], [6.931, 1.698, 5.26], [3.823, 3.45, 11.83], [4.161, 8.393, 12.296], [6.109, 5.636, 7.892], [7.339, 0.576, 7.62], [10.232, 2.5, 12.576], [2.779, 5.827, 8.498], [5.842, 5.8, 6.305], [6.678, 1.872, 8.387], [9.803, 2.257, 8.065], [6.895, 0.259, 6.062], [4.996, 9.141, 9.491], [5.282, 6.361, 16.011], [0.159, 5.483, 13.94], [10.271, 7.116, 8.277], [10.006, 3.238, 6.746], [2.269, 6.585, 10.974], [5.408, 3.179, 11.629], [5.298, 10.439, 6.064], [4.955, 5.972, 10.185], [6.831, 2.472, 11.432], [10.113, 4.796, 7.192], [2.876, 5.554, 6.898], [8.895, 7.682, 8.935], [7.115, 2.093, 9.891], [7.983, 3.534, 11.794], [6.049, 10.1, 10.287], [9.315, 9.004, 11.563], [1.302, 0.543, 13.184], [8.03, 8.326, 7.73], [3.185, 4.145, 10.512], [1.516, 6.285, 6.313], [4.615, 7.063, 13.107], [0.289, 1.1, 12.032], [4.183, 9.732, 8.229], [6.908, 1.06, 12.265], [0.881, 2.665, 6.097], [4.234, 6.1, 6.174], [9.272, 8.851, 9.963], [5.509, 6.779, 18.581], [4.093, 8.506, 10.672], [3.306, 5.691, 10.034], [3.01, 3.944, 6.704], [10.464, 6.344, 6.853], [6.355, 4.455, 5.49], [4.367, 0.51, 7.267], [9.906, 5.112, 12.538], [0.6, 1.235, 10.433], [6.202, 6.488, 9.231], [2.219, 2.569, 7.016], [7.271, 3.165, 5.904], [0.351, 2.434, 9.347], [5.781, 7.963, 8.795], [9.401, 7.14, 5.847], [5.075, 1.674, 8.17], [7.574, 1.93, 21.16], [9.217, 10.086, 24.312], [2.95, 5.35, 15.754], [0.236, 2.068, 21.096], [5.717, 8.623, 22.919], [9.331, 6.051, 20.643], [2.217, 0.846, 22.732], [2.218, 3.371, 22.92], [7.468, 0.88, 24.688], [5.653, 6.266, 20.529], [8.297, 0.839, 16.318], [4.928, 4.172, 17.529], [7.466, 7.504, 23.208], [3.965, 6.131, 24.68], [2.297, 4.089, 17.959], [2.296, 6.108, 20.609], [2.217, 10.088, 24.313], [3.968, 8.938, 24.74], [9.215, 0.84, 22.729], [5.756, 0.367, 20.583], [6.188, 4.425, 20.35], [0.684, 4.165, 14.661], [9.546, 6.945, 18.878], [3.956, 7.226, 21.15], [3.713, 5.984, 17.672], [3.967, 0.88, 24.684], [2.217, 8.621, 22.921], [7.72, 8.577, 16.712], [5.718, 6.097, 22.727], [0.387, 3.28, 19.298], [3.967, 2.256, 23.213], [9.217, 3.366, 22.924], [5.717, 4.84, 24.309], [7.464, 3.69, 24.739], [3.966, 7.507, 23.21], [6.474, 4.597, 16.298], [7.466, 8.938, 24.735], [0.588, 8.438, 19.035], [2.022, 2.085, 19.36], [0.468, 3.687, 24.739], [0.519, 7.356, 20.988], [5.718, 10.089, 24.312], [9.219, 8.617, 22.921], [0.464, 6.128, 24.689], [7.345, 3.111, 19.589], [3.773, 5.036, 19.738], [9.22, 6.09, 22.728], [1.787, 3.467, 16.096], [2.211, 6.095, 22.73], [3.968, 3.69, 24.738], [3.813, 8.105, 17.315], [2.306, 0.55, 20.62], [0.466, 7.501, 23.214], [2.029, 6.906, 18.782], [3.915, 2.939, 19.025], [7.458, 3.26, 17.582], [0.468, 8.937, 24.74], [7.466, 6.131, 24.68], [3.907, 2.093, 21.016], [2.217, 4.839, 24.312], [7.466, 2.253, 23.214], [10.192, 4.514, 17.439], [7.782, 10.06, 20.658], [0.467, 2.252, 23.213], [5.717, 3.372, 22.918], [3.972, 10.036, 20.701], [5.246, 9.537, 12.722], [8.957, 4.307, 19.862], [5.72, 0.846, 22.731], [9.217, 4.838, 24.312], [0.465, 0.878, 24.684], [0.374, 9.995, 20.581], [8.944, 2.562, 16.568], [2.374, 10.296, 15.541], [7.776, 5.945, 17.001], [0.34, 2.187, 16.722], [8.241, 3.582, 15.261], [5.943, 9.438, 18.962], [9.279, 0.616, 20.565], [0.784, 4.778, 20.532], [5.645, 4.382, 14.48], [2.957, 2.376, 14.93], [9.22, 1.888, 19.044], [0.115, 7.946, 16.956], [3.057, 0.884, 13.811], [9.566, 6.22, 16.976], [7.515, 6.978, 21.013], [5.735, 1.823, 19.212], [9.639, 9.843, 18.344], [9.747, 6.257, 15.04], [5.156, 9.906, 16.429], [3.652, 1.389, 17.597], [9.307, 9.601, 16.498], [2.087, 9.821, 18.654], [4.288, 5.628, 14.368], [3.102, 2.049, 12.161], [1.416, 6.431, 13.497], [5.837, 8.472, 17.458], [3.303, 10.138, 17.11]]}, "structure_after_r2SCAN": {"cell_angstrom": [10.5, 10.5, 30.0], "elements": "O Si O O O O O O O O O O O Si Si Si O O Si Si O O O O Si Si O Si Si O Si O Si O O O O Si O Si Si O O O Si O O O O O Si O O O O O O O Si O Si O Si O O Si Si Si Si O O O O Hf O O O Hf O O O Hf O O Hf O O Hf Hf O O Hf O O O O Hf O O O O Hf Hf O Hf O Hf Hf O Hf O O O Hf O O Hf O O Hf O O O Hf Hf O Hf O O O O Hf Hf O O Hf O O O O O Hf O O Nb O O O O O Nb O O O O O Te Nb O O O O O O Te O Nb O O Nb Nb", "tags": "100110001110111100110010000011100110110001111101011010011110000111001100121121222111221122211111122121222221211212221121221121112212211221112221111111111111111111111111111", "positions_angstrom": [[7.779, 8.928, 12.05], [8.002, 7.991, 6.146], [7.133, 3.147, 7.517], [7.809, 6.618, 9.663], [10.25, 3.661, 10.231], [8.863, 3.274, 5.609], [6.727, 7.056, 5.759], [1.797, 2.548, 8.596], [0.095, 8.054, 11.964], [3.667, 4.515, 13.03], [2.667, 8.599, 12.661], [3.029, 1.208, 6.682], [9.663, 10.493, 12.078], [6.588, 10.038, 11.835], [9.589, 3.734, 11.728], [1.597, 7.445, 12.171], [7.755, 9.486, 5.484], [6.931, 1.698, 5.26], [3.83, 3.458, 11.812], [4.24, 8.393, 12.284], [6.109, 5.636, 7.892], [7.339, 0.576, 7.62], [10.248, 2.506, 12.557], [2.779, 5.827, 8.498], [5.842, 5.8, 6.305], [6.678, 1.872, 8.387], [9.803, 2.257, 8.065], [6.895, 0.259, 6.062], [5.024, 9.152, 9.478], [5.7, 6.235, 15.882], [0.207, 5.501, 13.814], [10.271, 7.116, 8.277], [10.006, 3.238, 6.746], [2.307, 6.641, 10.932], [5.396, 3.126, 11.569], [5.298, 10.439, 6.064], [4.968, 5.98, 10.18], [6.845, 2.465, 11.416], [10.113, 4.796, 7.192], [2.876, 5.554, 6.898], [8.895, 7.682, 8.935], [7.145, 2.088, 9.879], [7.985, 3.535, 11.784], [6.091, 10.1, 10.267], [9.349, 9.025, 11.543], [1.322, 0.525, 13.187], [8.03, 8.326, 7.73], [3.175, 4.175, 10.519], [1.516, 6.285, 6.313], [4.762, 7.06, 13.043], [0.315, 1.106, 12.029], [4.183, 9.732, 8.229], [6.944, 1.063, 12.254], [0.881, 2.665, 6.097], [4.234, 6.1, 6.174], [9.286, 8.861, 9.945], [5.928, 6.564, 18.476], [4.137, 8.521, 10.666], [3.322, 5.711, 10.025], [3.01, 3.944, 6.704], [10.464, 6.344, 6.853], [6.355, 4.455, 5.49], [4.367, 0.51, 7.267], [9.909, 5.141, 12.439], [0.625, 1.229, 10.428], [6.21, 6.496, 9.225], [2.219, 2.569, 7.016], [7.271, 3.165, 5.904], [0.354, 2.422, 9.341], [5.785, 7.964, 8.771], [9.401, 7.14, 5.847], [5.075, 1.674, 8.17], [8.055, 1.618, 21.0], [9.708, 9.742, 24.148], [3.273, 5.323, 15.693], [0.718, 1.741, 20.898], [6.207, 8.278, 22.755], [9.818, 5.75, 20.445], [2.707, 0.501, 22.568], [2.708, 3.026, 22.757], [7.958, 0.535, 24.524], [6.14, 5.981, 20.397], [8.632, 0.548, 16.166], [5.281, 3.96, 17.316], [7.956, 7.16, 23.045], [4.456, 5.786, 24.516], [2.672, 3.826, 17.888], [2.762, 5.743, 20.48], [2.708, 9.743, 24.15], [4.459, 8.594, 24.576], [9.706, 0.495, 22.566], [6.243, 0.101, 20.406], [6.733, 4.16, 20.232], [0.8, 4.182, 14.468], [9.949, 6.856, 18.799], [4.416, 6.893, 21.002], [4.147, 5.803, 17.608], [4.458, 0.536, 24.52], [2.708, 8.276, 22.758], [8.408, 8.265, 16.614], [6.208, 5.752, 22.563], [0.852, 2.913, 19.144], [4.457, 1.911, 23.049], [9.707, 3.021, 22.76], [6.208, 4.495, 24.145], [7.954, 3.345, 24.575], [4.456, 7.162, 23.047], [6.829, 4.42, 16.119], [7.956, 8.594, 24.572], [1.092, 8.177, 18.97], [2.516, 1.748, 19.161], [0.959, 3.342, 24.575], [1.009, 7.022, 20.855], [6.208, 9.744, 24.148], [9.709, 8.273, 22.757], [0.955, 5.784, 24.525], [7.843, 2.832, 19.454], [4.273, 4.728, 19.601], [9.711, 5.745, 22.564], [1.917, 3.694, 16.005], [2.702, 5.75, 22.566], [4.458, 3.345, 24.575], [4.277, 7.885, 17.229], [2.821, 0.24, 20.453], [0.957, 7.156, 23.05], [2.522, 6.662, 18.7], [4.358, 2.649, 18.814], [7.768, 3.02, 17.424], [0.958, 8.592, 24.576], [7.957, 5.786, 24.516], [4.376, 1.765, 20.84], [2.707, 4.494, 24.148], [7.956, 1.908, 23.05], [10.895, 4.895, 17.012], [8.245, 9.737, 20.516], [0.958, 1.908, 23.049], [6.207, 3.028, 22.754], [4.49, 9.721, 20.506], [5.297, 9.555, 12.716], [9.468, 4.083, 19.451], [6.21, 0.502, 22.568], [9.708, 4.493, 24.149], [0.955, 0.533, 24.52], [0.889, 9.675, 20.499], [9.143, 2.302, 16.379], [2.741, 10.088, 15.451], [8.067, 5.678, 17.027], [0.505, 2.362, 16.868], [8.465, 3.36, 15.077], [6.47, 9.217, 18.726], [9.745, 0.264, 20.374], [1.222, 4.451, 20.373], [5.933, 4.318, 14.28], [2.872, 2.284, 14.961], [9.602, 1.588, 18.923], [0.62, 7.869, 16.858], [3.091, 0.891, 13.763], [9.801, 6.309, 16.814], [8.005, 6.673, 20.871], [6.217, 1.598, 19.071], [10.129, 9.674, 18.324], [9.788, 6.325, 14.872], [5.656, 9.529, 16.185], [4.237, 1.048, 17.444], [9.89, 9.469, 16.452], [2.572, 9.567, 18.499], [4.605, 5.586, 14.282], [3.035, 2.102, 12.148], [1.468, 6.449, 13.421], [6.348, 8.185, 17.267], [3.777, 9.849, 16.946]]}, "run_times": ["melt and quench of 2 cells with the learned potential PET-MAD, 64 runs (171 atoms): 3,088 to 7,959 s each on 4 vCPUs (AMD EPYC, Intel Xeon).", "r²SCAN relaxation, 128 runs (171 atoms): 127 to 1,144 s each on 16 vCPUs (AMD EPYC, Intel Xeon).", "HSE06 single point, 4 runs (171 atoms): 452 to 833 s each on 16 vCPUs (AMD EPYC, Intel Xeon)."]}